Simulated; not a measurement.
{"formula": "Cs3Ca2I2Br5", "space_group": "I4/mmm", "property": "band gap", "method": {"name": "HSE06, without phonons or spin–orbit coupling, but for the values that name the coupling", "program": "dft"}, "notes": ["The change that spin–orbit coupling makes to the gap is from HSE06 made self-consistent with it.", "Coordinates of k are in the reciprocal axes of the conventional cell."], "values": {"band_gap_eV": 5.34, "gap_type": "indirect, but nearly direct", "valence_top_at": "zone-boundary point k = (0.5, 0.5, 0)", "conduction_bottom_at": "Γ", "least_direct_gap_eV": 5.36, "least_direct_gap_at": "Γ", "band_gap_with_spin_orbit_eV": 5.04, "gap_type_with_spin_orbit": "direct, or nearly so", "least_direct_gap_with_spin_orbit_eV": 5.04}, "structure": {"cell": {"a": 5.656, "c": 30.134}, "sites": [["Cs", "2a", 0, 0, 0], ["Cs", "4e", 0, 0, 0.1764], ["Ca", "4e", 0, 0, 0.4053], ["I", "4e", 0, 0, 0.3027], ["Br", "2b", 0, 0, 0.5], ["Br", "8g", 0, 0.5, 0.0912]], "relaxed_in": "r²SCAN+rVV10", "starting_structure": "a calculated one from the Alexandria database"}, "ground_state": {"method": "r²SCAN+rVV10", "program": "dft", "energy_above_hull_meV_per_atom": 0, "band_gap_eV": 4.82, "band_gap_with_spin_orbit_eV": 4.55, "magnetic_order": "none"}, "notes_on_the_results": {"on_the_method": {"known_error": "In our tests on ten ionic halides to which it gave 4 to 6 eV, HSE06 was 1.1 to 2.6 eV narrower than the measured band gap."}}, "run_times": {"this_property": ["HSE06 single point with band energies, 2 runs (12 atoms): 11 s (9 k-points, bands at 1 k-point) and 19 s (25 k-points, bands at 5 k-points) on 16 vCPUs (AMD EPYC).", "HSE06+SOC single point with band energies (12 atoms, 9 k-points, bands at 1 k-point): 43 s on 16 vCPUs (AMD EPYC).", "Together these used 19 vCPU-minutes."]}}